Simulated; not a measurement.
{"formula": "RbK2PbF8", "space_group": "P2/m", "property": "relaxed structure and formation energy", "method": {"name": "r²SCAN", "program": "dft", "known_error": "On oxides and halides in our tests, it missed measured formation enthalpies by 0.07 eV per atom and volumes by 1% on average. Its competing phases and elements may have used any of our builds. Put on one zero, their energies agreed within 0.13 meV per atom in nine of ten, but about one magnetic run in fifty ended in another state."}, "notes": ["A learned potential took the relaxation's first steps, and DFT finished it. No distortion of lower symmetry was looked for, except any that an order of spins or orbitals brings, so the crystal may be unstable against one.", "The values with spin–orbit coupling rest on a further run, with no atom moved and the spins started along c. All the others leave it out. In our tests on four compounds of Pb, formation energies lay 0.12 eV per atom below measured enthalpies on average without the coupling, and 0.03 below with it.", "The hull is built from a list of measured and predicted phases of these elements, in the same method. Most of those were relaxed by a learned potential and then loosely by DFT, which in a few left the potential's cell as it was.", "Without spin–orbit coupling, which lowers free atoms of Tl, Pb, Bi and Po, the cohesive energy is too high.", "A label such as F1 counts that element's sites, in the structure's order.", "The formation energy is relative to bcc Rb, bcc K, fcc Pb and F₂ molecules.", "Our list of phases has no other structure of this formula, so none was compared.", "Its gap is called direct or indirect in the zone of the magnetic cell, which is twice as large as the crystal's primitive cell and folds its bands.", "Where the moments lie on non-metals, the gap in r²SCAN can be far narrower than a hybrid functional's.", "r²SCAN can choose the wrong magnetic order, or give one to a crystal that really has none."], "structure": {"cell": {"a": 5.31, "b": 8.14, "c": 5.444, "beta": 92.19}, "sites": [["Rb", "1a", 0, 0, 0], ["K", "2l", 0.5, 0.2648, 0.5], ["Pb", "1b", 0, 0.5, 0], ["F", "2m", 0.1858, 0, 0.4957], ["F", "2n", 0.2137, 0.5, 0.327], ["F", "4o", 0.2272, 0.31, 0.8805]], "relaxed_in": "r²SCAN", "before_relaxation": {"source": "a calculated one from the Alexandria database", "space_group": "P2/m", "cell": {"a": 5.418, "b": 8.239, "c": 5.532, "beta": 92.01}, "sites": [["Rb", "1a", 0, 0, 0], ["K", "2l", 0.5, 0.267, 0.5], ["Pb", "1b", 0, 0.5, 0], ["F", "2m", 0.1849, 0, 0.4916], ["F", "2n", 0.2124, 0.5, 0.3263], ["F", "4o", 0.2269, 0.3095, 0.8808]]}}, "values": {"formation_energy_eV_per_atom": -2.446, "energy_above_hull_meV_per_atom": 44, "cohesive_energy_eV_per_atom": 3.47, "band_gap_eV": 2.43, "gap_is_direct": true, "least_direct_gap_eV": 2.43, "density_g_per_cm3": 3.69, "volume_Å3_per_atom": 19.59, "magnetic_order": "antiferromagnetic", "kind_of_order_is_decided_in_this_method": true, "net_moment_μB_per_formula_unit": 0.0, "formation_energy_with_spin_orbit_eV_per_atom": -2.422, "band_gap_with_spin_orbit_eV": 2.42, "dimensions_of_bonding": 3, "is_polar": false, "nearest_neighbours_Å": {"F–F": 1.98, "Pb–F": 2.07, "K–F": 2.6, "Rb–F": 2.84}, "neighbours": {"Rb": "8 F (2 at 2.84, 4 at 2.88 and 2 at 2.95 Å)", "K": "6 F (4 at 2.60 and 2 at 2.73 Å)", "Pb": "6 F (2 at 2.07 and 4 at 2.08 Å) [PbF₆ octahedron, angles 84 to 96°]", "F1": "1 F at 1.98 Å, 2 K at 2.73 Å and 2 Rb at 2.84 and 2.95 Å", "F2": "1 Pb at 2.07 Å and 2 K at 2.60 Å", "F3": "1 Pb at 2.08 Å, 1 K at 2.60 Å and 1 Rb at 2.88 Å"}, "shortest_distances_of_other_pairs_Å": {"K–K": 3.83}, "lowest_mixture_of_other_formulas": [{"formula": "K3PbF7", "space_group": "I4_1/a", "share_of_atoms": 0.458, "formation_energy_eV_per_atom": -2.704, "structure_is_by_analogy": true}, {"formula": "Rb2PbF6", "space_group": "P-3m1", "share_of_atoms": 0.375, "formation_energy_eV_per_atom": -2.636, "structure_is_by_analogy": true}, {"formula": "KF3", "space_group": "Pnma", "share_of_atoms": 0.167, "formation_energy_eV_per_atom": -1.571, "structure_is_by_analogy": true}], "energy_above_that_mixture_meV_per_atom": 44}, "run_times": {"relaxation_and_ground_state": ["The learned potential PET-MAD, first guess at the structure, which DFT may not use (12 atoms): 8 s on 4 vCPUs (AMD EPYC).", "r²SCAN single point, 17 runs: from 4 s (12 atoms, 36 k-points, light settings) to 21 s (24 atoms, 20 k-points, spin-polarised, light settings) on 4 vCPUs, summing to 3.0 min.", "r²SCAN single point, 6 runs (spin-polarised): from 6 s (12 atoms, 150 k-points) to 22 s (24 atoms, 75 k-points) on 16 vCPUs, summing to 70 s.", "r²SCAN relaxation (12 atoms, 40 k-points, spin-polarised, 6 steps): 12 s on 16 vCPUs (AMD EPYC).", "r²SCAN single point (12 atoms, 36 k-points, spin-polarised, light settings): 34 s on 4 vCPUs (AMD EPYC).", "r²SCAN single point with band energies, 3 runs (24 atoms, spin-polarised): from 13 s (16 k-points, bands at 11 k-points) to 55 s (75 k-points, bands at 69 k-points) on 16 vCPUs (Intel Xeon), summing to 1.8 min.", "r²SCAN+SOC single point with band energies (24 atoms, 16 k-points, bands at 11 k-points): 38 s on 16 vCPUs (Intel Xeon).", "Together these used 75 vCPU-minutes."]}}